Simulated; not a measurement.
{"title": "Diffusion of In through ε-TaN, by Ta vacancies", "series": ["Guests in ε-TaN, on the Ta site", "In in conducting nitrides, on a metal's site"], "method": "Plane-wave PAW DFT in our DFT code, in a neutral periodic cell of the ideal crystal, of fixed size, at 0 K, with no zero-point energy or spin–orbit coupling. The learned potentials PET-MAD-S 1.6 and PET-OMat-S 1.0 proposed starting structures, and give none of the values. r²SCAN relaxed them with quicker settings: a 2×2×2 k-mesh, a smearing of 0.2 eV, coarser grids, larger cores for a host's late metals, and plane waves that fade out around 390 eV. r²SCAN's energies are single points at those structures, on a 5×4×4 mesh (interpolated from a coarser one) with that cutoff at 510 eV and a search for lower electronic and magnetic states, and are extrapolated from a smearing of 0.1 eV to none. PBEsol, RPBE and optB86b-vdW gave single points on the coarse mesh, with spin only where r²SCAN has moments and with those structures stretched to each one's own lattice, and take r²SCAN's correction for the mesh. Tantalum has 13 valence electrons.", "search": "As the barrier was high, each potential led a search of its own. In the one that is kept, the potential found 33 forms and tried 238 paths between them. Over both, r²SCAN made 50 relaxations, screened the saddles that could matter by single points, and made 31 climbing-image elastic bands, from bent starts. No saddle's vibrations were calculated. The search allows one vacancy, within 6.1 Å of the guest, and at most one host atom on a wrong site, so it leaves out clusters of vacancies. This is diffusion through the perfect lattice, while in a real film grain boundaries are often much faster.", "definitions": "The migration barrier is the highest saddle of the lowest path found on which the guest can travel without end, over the defect's lowest form. The pair has to travel as a whole, so the vacancy must also get round the guest, or leave it and come back. A binding energy is positive where the two attract. The activation energies are the highest saddle over the lone guest on its site, with and without the cost of making the vacancy, and hold at low temperature while few guests are paired. But where a vacancy costs less than the binding energy, most guests on these sites are paired in equilibrium, so the one with equilibrium vacancies counts from the pair, and equals the migration barrier. Clusters aren't allowed for. A guest that prefers another sort of site has to pay that difference too. A removed host atom goes to a reservoir at either of two limits. Each is where the host meets that pure element (body-centred cubic Ta; N₂ gas) or, if that comes first, where the other element's vacancies cost nothing. Each method has its own limits, which are named as in r²SCAN. These are outer bounds, which ignore antisites, the host's other compounds and any that the guest would form. A relaxation volume is by how much the defect would swell the crystal at a fixed shape (which the bulk modulus also assumes), and directions are on the conventional cell's three axes.", "known_errors": "Against measurements, the main method's activation energies with equilibrium vacancies, taken at a pure element's chemical potential or midway between the two and not at these records' narrower limits, were 51% off on average (2.25 eV, and at worst 101% too high, for Mo in MoSi₂) for 10 cases in TiC, ZrC, NbC, NiAl, MoSi₂, TiSi₂, CoSi₂ and TiN, and 9 were too high. That misses our mark for the values. The other functionals erred alike. The cell's size and the search's limits explain a part. The rest, which wasn't tested, is probably that real samples are off stoichiometry, and diffuse by clusters of defects or along boundaries. So diffusion in a real film may be many decades faster. The barrier wasn't checked apart from the other terms. In tests, a final mesh 1.6 times as dense moved 9 barriers by 0.01 eV on average (0.4% of their size, and 0.03 eV at most), and 21 vacancies' formation energies by 0.03 eV on average (1.4% of their size, and 0.13 eV at most). Cells of twice the size moved 14 barriers by 0.09 eV on average (3.0% of their size, and 0.39 eV at most), and 12 vacancies' formation energies by 0.07 eV on average (2.3% of their size, and 0.29 eV at most). VASP in our DFT code's place moved 7 barriers by 0.01 eV on average (0.3% of their size, and 0.02 eV at most), and 4 vacancies' formation energies by 0.01 eV on average (0.3% of their size, and 0.02 eV at most). The search can miss a lower path or form. Of 53 routes that a test searched again, twice as hard and with other potentials, 4 ended with a saddle or a resting form over 0.1 eV lower, and 2 with one that much higher, by up to 23% of the barrier. Binding energies are less sure in proportion. The denser mesh moved 7 of them by 0.03 eV on average (9% of their size, and 0.06 eV at most), and the larger cells moved 10 by 0.04 eV (10%, and 0.14 eV at most).", "host": {"name": "ε-TaN", "structure": "the hexagonal ε phase", "space_group": "P-62m (189)", "r²SCAN lattice constants, Å": [5.201, 5.201, 2.909], "r²SCAN bulk modulus, GPa": 324, "supercell": "270 sites, at least 14.55 Å from their images", "formation energy, eV per atom": {"r²SCAN": -1.35, "PBEsol": -1.34, "RPBE": -0.98, "optB86b-vdW": -1.34}, "r²SCAN mean Bader charges, e": {"Ta": 1.72, "N": -1.72}, "r²SCAN chemical potentials, in eV from the pure elements'": {"Ta-rich": {"Ta": 0.0, "N": -2.7}, "N-rich": {"Ta": -2.7, "N": 0.0}}}, "values": {"migration barrier, eV": {"r²SCAN": 4.27, "PBEsol": 4.39, "RPBE": 4.0, "optB86b-vdW": 4.26}, "vacancy's formation energy, eV": {"against pure Ta": {"r²SCAN": 2.78, "PBEsol": 2.95, "RPBE": 2.15, "optB86b-vdW": 2.82}, "Ta-rich": {"r²SCAN": 2.78, "PBEsol": 2.95, "RPBE": 2.15, "optB86b-vdW": 2.82}, "N-rich": {"r²SCAN": 0.08, "PBEsol": 0.26, "RPBE": 0.19, "optB86b-vdW": 0.14}}, "activation energy with equilibrium vacancies, eV": {"Ta-rich": {"r²SCAN": 7.35, "PBEsol": 7.63, "RPBE": 6.4, "optB86b-vdW": 7.36}, "N-rich": {"r²SCAN": 4.65, "PBEsol": 4.94, "RPBE": 4.43, "optB86b-vdW": 4.68}}, "binding energy of the lowest pair, eV": {"r²SCAN": -0.3, "PBEsol": -0.3, "RPBE": -0.25, "optB86b-vdW": -0.28}, "activation energy at a fixed concentration of vacancies, eV": {"r²SCAN": 4.57, "PBEsol": 4.68, "RPBE": 4.25, "optB86b-vdW": 4.54}, "the path's highest hop that moves the guest": {"in which": "the guest moves 1.18 Å", "its top over the lowest pair, eV": {"r²SCAN": 0.57, "PBEsol": 0.8, "RPBE": 0.57, "optB86b-vdW": 0.71}}, "directions": "That barrier is for travel within the (0 0 1) plane or any equivalent. A vacancy that goes further than 6.1 Å from the guest wasn't tried, and might open more directions at that barrier.", "migration barrier in all three dimensions (an upper bound), eV": {"r²SCAN": 4.89, "PBEsol": 5.23, "RPBE": 4.57, "optB86b-vdW": 5.05}, "agreement": "r²SCAN, PBEsol, RPBE and optB86b-vdW put the migration barrier from 4.00 to 4.39 eV, a spread of 9% of r²SCAN's value."}, "rates": {"about": "Each is log₁₀ of a rate in s⁻¹, as ν exp(−E/kT) with that functional's energy. ν is 3.4 THz, the frequency in a sine-shaped well of the limiting hop's r²SCAN height, length and mass. That leaves out the entropy and the number of equivalent hops, which can add two or more decades, and an error of 0.1 eV is 0.75 decades at 400 °C.", "one pair's passages over the highest saddle": {"100 °C": {"r²SCAN": -45.1, "PBEsol": -46.7, "RPBE": -41.5, "optB86b-vdW": -45.0}, "400 °C": {"r²SCAN": -19.4, "PBEsol": -20.3, "RPBE": -17.4, "optB86b-vdW": -19.4}, "800 °C": {"r²SCAN": -7.5, "PBEsol": -8.1, "RPBE": -6.2, "optB86b-vdW": -7.5}}}, "the lowest form, in r²SCAN": {"form": "The guest is on a site of Ta, 0.13 Å from its centre. Empty site: Ta (3.2 Å from the guest).", "guest's nearest atoms' distances, Å": {"N": [2.17, 2.21, 2.23]}, "guest's Bader charge, e": 0.97, "guest's Bader volume, Å³": 15.4, "guest's moment, μB": 0.0, "relaxation volume, Å³": 0.2, "atoms around the guest (x y z from it, Å)": "N -1.16 -1.83 0.11; N 2.21 0.12 0.05; N -1.05 1.97 0.05; Ta 0.00 0.11 -2.93; Ta 0.01 0.11 3.01; N 1.64 -2.58 0.10; N -3.14 0.12 0.05; Ta -2.51 -1.43 -1.39; Ta 0.01 -2.91 1.41; N 1.60 2.84 0.05; Ta 2.61 -1.44 -1.39; Ta -2.62 -1.40 1.52; Ta 2.65 -1.39 1.52; Ta -2.60 1.63 -1.40; Ta 2.64 1.62 -1.40; Ta -2.59 1.62 1.51; Ta 0.01 3.13 -1.40; Ta 2.63 1.61 1.51; Ta 0.01 3.12 1.51; N -1.05 -1.62 -2.90"}, "the highest saddle, in r²SCAN": {"on a hop in which": "an atom of Ta moves 2.85 Å", "that atom's nearest atoms' distances, Å": {"N": [1.92, 1.92, 2.46, 2.46]}, "guest's nearest atoms' distances, Å": {"N": [2.23, 2.23, 2.24, 2.24, 2.25, 2.25]}, "guest's Bader charge, e": 1.63, "guest's Bader volume, Å³": 10.9, "guest's moment, μB": 0.0, "relaxation volume, Å³": 3.9, "atoms around the guest (x y z from it, Å)": "N -0.53 -1.53 1.53; N -0.53 -1.53 -1.53; N 1.59 0.40 -1.53; N 1.59 0.40 1.53; N -1.04 1.30 -1.52; N -1.04 1.30 1.52; Ta 0.02 0.04 2.94; Ta 0.02 0.04 -2.94; Ta -2.58 1.51 0.00; Ta 0.12 -3.00 0.00; Ta 2.62 1.55 0.00; Ta 2.57 -1.37 -1.50; Ta 2.57 -1.37 1.50; Ta -2.56 -1.49 1.45; Ta -2.56 -1.49 -1.45; Ta 0.03 3.03 1.46; Ta 0.03 3.03 -1.46"}, "path": {"about": "Energies here are r²SCAN's with the quicker settings, over form A, which is the lowest with the final ones. These hops can be repeated without end, and each round advances the guest by 2.6 Å along [0 1 0] on average.", "forms": {"A": {"energy, eV": 0.0, "form": "The guest is on a site of Ta, 0.13 Å from its centre. Empty site: Ta (3.2 Å from the guest)."}, "B": {"energy, eV": 0.43, "form": "The guest lies off the sites, 1.54 Å from the nearest. Empty sites: Ta (1.5 Å from the guest), Ta (1.6 Å from the guest)."}, "C": {"energy, eV": 0.47, "form": "The guest is on a site of Ta, 0.38 Å from its centre. Empty site: Ta (2.6 Å from the guest)."}, "D": {"energy, eV": 0.73, "form": "The guest is on a site of Ta, 0.02 Å from its centre. Empty site: Ta (5.2 Å from the guest)."}, "E": {"energy, eV": 0.64, "form": "The guest is on a site of Ta, 0.03 Å from its centre. Empty site: Ta (6.0 Å from the guest)."}, "F": {"energy, eV": 0.71, "form": "The guest is on a site of Ta, 0.05 Å from its centre. Empty site: Ta (5.2 Å from the guest)."}}, "hops": [{"from": "B", "to": "C", "in which": "the guest moves 1.18 Å", "top, eV": 0.5}, {"from": "C", "to": "D", "in which": "an atom of Ta moves 2.83 Å", "top, eV": 3.94}, {"from": "D", "to": "E", "in which": "an atom of Ta moves 2.85 Å", "top, eV": 4.18}, {"from": "E", "to": "F", "in which": "an atom of Ta moves 2.84 Å", "top, eV": 4.12}, {"from": "F", "to": "C", "in which": "an atom of Ta moves 2.84 Å", "top, eV": 3.83}, {"from": "C", "to": "B", "in which": "the guest moves 1.18 Å", "top, eV": 0.5}]}, "run_times": ["r²SCAN relaxation of the perfect supercell, in our DFT code (270 atoms): 568 s on 16 vCPUs (AMD EPYC).", "r²SCAN single points at the full cutoff, on the fine mesh with a search for lower electronic states, and on the coarse mesh, in our DFT code, 2 runs (269 to 270 atoms): 63 to 91 s each on one H200.", "single points in PBEsol, RPBE, optB86b-vdW, in our DFT code, 2 runs (269 to 270 atoms): 1,193 to 1,600 s each on 8 vCPUs (AMD EPYC, Intel Xeon).", "relaxations of a reference crystal or molecule in each functional, in our DFT code, 8 runs (1 to 6 atoms): 5 to 84 s each on 8 vCPUs (AMD EPYC, Intel Xeon).", "a search for forms and paths with the learned potential PET-OMat-S 1.0, which only proposes structures (269 atoms): 4,370 s on 8 vCPUs (AMD EPYC).", "a stretch of the search for the lowest path, which is many r²SCAN relaxations and elastic bands, in our DFT code, 2 runs (269 atoms): 1,364 to 1,495 s each on one H100.", "a search for forms and paths with the learned potential PET-MAD-S 1.6, which only proposes structures (269 atoms): 10,615 s on 16 vCPUs (AMD EPYC).", "r²SCAN single points at the full cutoff, on the fine mesh with a search for lower electronic states, and on the coarse mesh, in our DFT code, 11 runs (269 to 270 atoms): 79 to 176 s each on one H100.", "single points in PBEsol, RPBE, optB86b-vdW, in our DFT code, 2 runs (269 to 270 atoms): 22 to 264 s each on one H100.", "a search for single sites' forms with the learned potential PET-OMat-S 1.0, which only proposes structures, 2 runs (269 to 270 atoms): 282 to 2,452 s each on 4 vCPUs (Intel Xeon).", "r²SCAN relaxations of one site, in our DFT code, 2 runs (269 to 270 atoms): 1,029 to 1,953 s each on 8 vCPUs (AMD EPYC)."]}